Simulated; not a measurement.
{"property": "hyperfine couplings of a paramagnetic defect, as ESR and ENDOR would see them", "host": "bulk hexagonal BN", "formula": "BN", "defect": "Mg on a site of B", "symbol": "Mg_B", "charge": 0, "spin_S": "1/2", "method": "Every coupling is calculated by DFT, and not measured, in the plane-wave PAW program VASP 6.6.1 (a patched build), with the tensors as in Szász, Hornos, Marsman and Gali (Phys. Rev. B 88, 075202). Each is under its method's name: the screened hybrid HSE06; DD-PBE0, an unscreened hybrid with a share of 1/ε∞ = 0.262 of exact exchange (with ε∞ from r²SCAN in our DFT code); the meta-GGA r²SCAN; or the GGA PBEsol. With less exact exchange a trapped carrier tends to spread further. The cell has 168 sites, on the measured lattice (Wyckoff, Crystal Structures, volume 1, 1963), with the Γ point alone, a cutoff of 405 eV and the PAW files B, Mg_pv and N. The starting structure and the spin came from an earlier search over sites, shapes and spins, in r²SCAN and HSE06 in our DFT code. HSE06 relaxed it at that spin, aiming at forces under 0.05 eV/Å. Each method was then made self-consistent at that one structure and spin, from HSE06's orbitals. The contact term includes VASP's perturbative term for the core's polarisation at B and N, which VASP finds with a GGA's potential in every method. It leaves out the frozen core's polarisation at Mg. The calculation is scalar-relativistic, with no spin–orbit coupling, and so has no g shift and no orbital term. It has no vibrations either. Nuclear spins, moments and abundances are from EasySpin's table, after Stone (IAEA INDC(NDS)-0658 and 0650).", "lab_check": "For nuclei other than transition-metal guests' own, the method passed its check against 73 measured couplings of 45 centres: HSE06's median error in a coupling's size was 7%, with 65 within 30%. DD-PBE0's was 7%, r²SCAN's 10% and PBEsol's 19%. HSE06's median error in 16 measured quadrupole couplings' sizes was 8%, and 58 of 71 centres had the point group of their source's model. Signs weren't checked, and many of the measured values were read from abstracts or from others' tables. Another 8 measured centres have no finished calculation.", "known_error": "In tests in HSE06 on a few centres, the largest coupling of the atom with the most spin changed by up to 7% in a cell twice as large (5 centres, in SiC, AlN, Si₃N₄ and HfO₂), by up to 3% with a higher cutoff and finer grids (9 centres), and by under 1% when relaxed further (10). In the first two of those tests, weaker couplings changed by up to 11% and 6%. All of those were at the Γ point. For five more centres in smaller cells of InGaZnO₄, In₂O₃ and ZnO, three of them at a mean-value point, the higher cutoff and finer grids changed none by over 4%. In narrower gaps the spin reaches further, and the errors are larger: for Se⁺ in Si, in PBEsol, 512 sites on a mesh changed the nearest Si's coupling by about 20%, and a weaker one by over a factor of two. Each PAW file was tested on a few small radicals or free ions, against all-electron X2C in PySCF in the same functional, with the coupling's operator by our own code. Each isotope below has VASP's error in a for the worst test with s-like spin, and for the worst with pure p or d spin, whose a comes from polarisation alone, where there was such a test. Those errors are percentages of the all-electron HSE06 value, and a positive one lies on the side away from zero. With p or d spin, much of r²SCAN's and PBEsol's difference from HSE06 in a is this error in the core's treatment, so b and the atoms' spins compare the functionals more fairly. The field gradients weren't tested in that way. Quadrupole couplings of B, Zn, Ga, Ge and In may be somewhat off. Searching 61 defects again, with three times the random moves, found a lower state at 7 of their 183 stable charges (4%).", "definitions": "Couplings are for H = S·A·I, with the state's whole spin S, and include the sign of the isotope's magnetic moment. The isotropic part a is the contact term. The axial part b is half of the dipolar principal value of largest size, so an axial tensor has a + 2b along its axis and a − b across it. At g = 2, 28.0 MHz splits a line by 1 mT. Vzz is the electric field gradient's principal value of largest size, and η is |Vxx − Vyy|/|Vzz|. In the methods other than HSE06, b and Vzz are from the principal values whose axes lie nearest to HSE06's. An atom's spin is the net spin, in electrons, of all the space that is nearer to it than to any other atom, so a vacancy's is shared among its neighbours. The parts by angular momentum are those within its PAW sphere, which misses much of a diffuse orbital and can take in some of a neighbour's. Places are in Å from the defect's middle. They and the axes are in the Cartesian frame of the primitive cell below. A small v is a vacancy.", "structure_in_HSE06": {"in_words": "One Mg lies between the sites, with 4 N at 1.90 to 2.17 Å. A 3-fold site of B is empty, 1.20 Å from the Mg.", "atoms_as_element_x_y_z_spin": ["Mg -0.02 0.00 0.60 0.00", "N -1.35 -0.73 -0.59 0.18", "N 0.01 1.62 -0.56 0.61", "N 1.44 -0.78 -0.33 0.03"]}, "spin_on_all_atoms_by_element": {"HSE06": {"B": 0.02, "Mg": 0.0, "N": 0.97}, "DD-PBE0": {"B": 0.02, "Mg": 0.0, "N": 0.98}, "r²SCAN": {"B": 0.02, "Mg": 0.0, "N": 0.98}, "PBEsol": {"B": 0.05, "Mg": 0.01, "N": 0.94}}, "isotopes": {"²⁵Mg": {"I": "5/2", "γ/2π_MHz/T": -2.608, "Q_barn": 0.199, "natural_abundance_percent": 10.0, "tests_on_radicals": {"with s-like spin": {"all_electron_a_in_HSE06_MHz": -177, "VASP's_error_percent": {"HSE06": 0, "r²SCAN": -6, "PBEsol": 0}}, "VASP's_error_in_b_in_HSE06_percent": 1}}, "¹⁴N": {"I": "1", "γ/2π_MHz/T": 3.078, "Q_barn": 0.02044, "natural_abundance_percent": 99.632, "tests_on_radicals": {"with s-like spin": {"all_electron_a_in_HSE06_MHz": 127, "VASP's_error_percent": {"HSE06": 2, "r²SCAN": 13, "PBEsol": 5}}, "with pure p spin": {"all_electron_a_in_HSE06_MHz": 26.2, "VASP's_error_percent": {"HSE06": 6, "r²SCAN": 67, "PBEsol": 22}}, "VASP's_error_in_b_in_HSE06_percent": 3}}, "¹¹B": {"I": "3/2", "γ/2π_MHz/T": 13.663, "Q_barn": 0.04059, "natural_abundance_percent": 80.1, "tests_on_radicals": {"with s-like spin": {"all_electron_a_in_HSE06_MHz": 375, "VASP's_error_percent": {"HSE06": 1, "r²SCAN": 2, "PBEsol": 4}}, "with pure p spin": {"all_electron_a_in_HSE06_MHz": -22.0, "VASP's_error_percent": {"HSE06": 99, "r²SCAN": -81, "PBEsol": 5}}, "VASP's_error_in_b_in_HSE06_percent": 2}}}, "about_the_shells": "No symmetry was imposed on the runs. The approximate point group has those of the crystal's operations that keep the nearby atoms within 0.07 Å (0.2 Å in a flexible network, if its bonds match), and the main spins and their couplings within 15%, in HSE06 or on a mesh if one was run. Spins and tensors are averaged over it, since the supercell and its k-point often have less symmetry than the defect. Where they split like nuclei by more than that, the group found is too low. A shell is the nuclei of one element that lie about as far from the defect's middle and whose principal values match within about 5% of the largest, by symmetry or by chance. Its values are their mean, and its place, neighbours and axis are those of one of them. Only the defect's own atoms, those with the most spin and the most strongly coupled are given, and none that lies nearly as close to the defect's image in the next cell. The values are for one frozen structure, whose spin can be gathered on fewer atoms than ESR finds. A real centre that hops or tunnels between like distortions shows their average, and one on another of the host's sites may differ.", "approximate_point_group": "C1", "shells": [{"nucleus": "²⁵Mg", "count": 1, "role": "the defect's own", "place_Å": "-0.02 0.00 0.60", "from_the_nearest_atom_with_the_most_spin_Å": 1.99, "neighbours": "4 N at 1.90 to 2.17 Å", "spin_on_each_atom": {"HSE06": 0.002, "DD-PBE0": 0.002, "r²SCAN": 0.003, "PBEsol": 0.007}, "spin_in_its_sphere_in_HSE06": {"s": -0.004, "p": 0.001, "d": 0.004}, "isotropic_a_MHz": {"HSE06": 8.66, "DD-PBE0": 8.76, "r²SCAN": 7.02, "PBEsol": 5.59}, "axial_b_MHz": {"HSE06": -0.86, "DD-PBE0": -0.87, "r²SCAN": -0.8, "PBEsol": -0.84}, "principal_values_in_HSE06_MHz": [9.81, 9.24, 6.93], "axis_of_b_in_HSE06": "0.20 0.97 -0.15", "quadrupole_coupling_eQVzz/h_MHz": {"HSE06": 11.2, "DD-PBE0": 11.3, "r²SCAN": 10.4, "PBEsol": 9.41}, "η_in_HSE06": 0.36}, {"nucleus": "¹⁴N", "count": 1, "role": "the one with the most spin in HSE06", "place_Å": "0.01 1.62 -0.56", "neighbours": "2 B at 1.42 to 1.43 Å and 1 Mg at 1.99 Å", "spin_on_each_atom": {"HSE06": 0.611, "DD-PBE0": 0.622, "r²SCAN": 0.558, "PBEsol": 0.469}, "spin_in_its_sphere_in_HSE06": {"s": 0.025, "p": 0.434}, "isotropic_a_MHz": {"HSE06": 50.0, "DD-PBE0": 50.4, "r²SCAN": 60.1, "PBEsol": 35.3}, "core's_part_of_a_in_HSE06_MHz": -31.4, "axial_b_MHz": {"HSE06": 31.6, "DD-PBE0": 32.2, "r²SCAN": 29.4, "PBEsol": 24.1}, "principal_values_in_HSE06_MHz": [113, 19.5, 17.3], "axis_of_b_in_HSE06": "0.03 0.93 0.35", "quadrupole_coupling_eQVzz/h_MHz": {"HSE06": 3.35, "DD-PBE0": 3.44, "r²SCAN": 2.81, "PBEsol": 2.01}, "η_in_HSE06": 0.43}, {"nucleus": "¹⁴N", "count": 1, "place_Å": "-1.35 -0.73 -0.59", "from_the_nearest_atom_with_the_most_spin_Å": 2.72, "neighbours": "2 B at 1.39 to 1.41 Å and 1 Mg at 1.93 Å", "spin_on_each_atom": {"HSE06": 0.182, "DD-PBE0": 0.176, "r²SCAN": 0.2, "PBEsol": 0.214}, "spin_in_its_sphere_in_HSE06": {"s": 0.011, "p": 0.134}, "isotropic_a_MHz": {"HSE06": 26.0, "DD-PBE0": 25.9, "r²SCAN": 27.9, "PBEsol": 20.9}, "core's_part_of_a_in_HSE06_MHz": -9.44, "axial_b_MHz": {"HSE06": 9.77, "DD-PBE0": 9.46, "r²SCAN": 10.6, "PBEsol": 10.8}, "principal_values_in_HSE06_MHz": [45.5, 16.6, 15.8], "axis_of_b_in_HSE06": "0.76 0.59 -0.28", "quadrupole_coupling_eQVzz/h_MHz": {"HSE06": -1.78, "DD-PBE0": -1.81, "r²SCAN": -1.82, "PBEsol": -1.76}, "η_in_HSE06": 0.55}, {"nucleus": "¹¹B", "count": 1, "place_Å": "-1.28 2.22 -0.69", "from_the_nearest_atom_with_the_most_spin_Å": 1.42, "neighbours": "3 N at 1.42 to 1.45 Å", "spin_on_each_atom": {"HSE06": 0.002, "DD-PBE0": 0.002, "r²SCAN": -0.001, "PBEsol": 0.007}, "spin_in_its_sphere_in_HSE06": {"s": -0.003, "p": -0.004}, "isotropic_a_MHz": {"HSE06": -14.9, "DD-PBE0": -15.1, "r²SCAN": -17.1, "PBEsol": -7.97}, "core's_part_of_a_in_HSE06_MHz": 0.74, "axial_b_MHz": {"HSE06": 4.39, "DD-PBE0": 4.48, "r²SCAN": 3.99, "PBEsol": 3.47}, "principal_values_in_HSE06_MHz": [-20.9, -17.6, -6.06], "axis_of_b_in_HSE06": "0.88 -0.41 0.26", "quadrupole_coupling_eQVzz/h_MHz": {"HSE06": 3.68, "DD-PBE0": 3.7, "r²SCAN": 3.72, "PBEsol": 3.41}, "η_in_HSE06": 0.18}, {"nucleus": "¹¹B", "count": 1, "place_Å": "1.32 2.19 -0.66", "from_the_nearest_atom_with_the_most_spin_Å": 1.43, "neighbours": "3 N at 1.43 to 1.45 Å", "spin_on_each_atom": {"HSE06": 0.006, "DD-PBE0": 0.007, "r²SCAN": 0.003, "PBEsol": 0.01}, "spin_in_its_sphere_in_HSE06": {"s": -0.002}, "isotropic_a_MHz": {"HSE06": -11.5, "DD-PBE0": -11.8, "r²SCAN": -14.2, "PBEsol": -6.12}, "core's_part_of_a_in_HSE06_MHz": 0.17, "axial_b_MHz": {"HSE06": 5.08, "DD-PBE0": 5.16, "r²SCAN": 4.61, "PBEsol": 3.97}, "principal_values_in_HSE06_MHz": [-18.2, -15.1, -1.37], "axis_of_b_in_HSE06": "0.90 0.37 -0.24", "quadrupole_coupling_eQVzz/h_MHz": {"HSE06": 3.61, "DD-PBE0": 3.63, "r²SCAN": 3.65, "PBEsol": 3.35}, "η_in_HSE06": 0.24}, {"nucleus": "¹⁴N", "count": 2, "place_Å": "1.29 3.65 -0.66", "from_the_nearest_atom_with_the_most_spin_Å": 2.4, "neighbours": "3 B at 1.44 to 1.45 Å", "spin_on_each_atom": {"HSE06": 0.039, "DD-PBE0": 0.039, "r²SCAN": 0.041, "PBEsol": 0.039}, "spin_in_its_sphere_in_HSE06": {"s": 0.004, "p": 0.03}, "isotropic_a_MHz": {"HSE06": 8.89, "DD-PBE0": 9.01, "r²SCAN": 9.55, "PBEsol": 7.29}, "core's_part_of_a_in_HSE06_MHz": -2.24, "axial_b_MHz": {"HSE06": 2.49, "DD-PBE0": 2.5, "r²SCAN": 2.61, "PBEsol": 2.37}, "principal_values_in_HSE06_MHz": [13.9, 6.47, 6.32], "axis_of_b_in_HSE06": "0.29 0.86 -0.41", "quadrupole_coupling_eQVzz/h_MHz": {"HSE06": -0.23, "DD-PBE0": -0.24, "r²SCAN": -0.19, "PBEsol": -0.2}, "η_in_HSE06": 0.95}, {"nucleus": "¹¹B", "count": 1, "place_Å": "-1.24 -2.14 -0.64", "from_the_nearest_atom_with_the_most_spin_Å": 3.97, "neighbours": "3 N at 1.41 to 1.47 Å", "spin_on_each_atom": {"HSE06": 0.006, "DD-PBE0": 0.006, "r²SCAN": 0.007, "PBEsol": 0.01}, "spin_in_its_sphere_in_HSE06": {"s": 0.001, "p": 0.004}, "isotropic_a_MHz": {"HSE06": 3.31, "DD-PBE0": 3.32, "r²SCAN": 1.95, "PBEsol": 3.94}, "core's_part_of_a_in_HSE06_MHz": -0.42, "axial_b_MHz": {"HSE06": 2.57, "DD-PBE0": 2.5, "r²SCAN": 2.8, "PBEsol": 2.88}, "principal_values_in_HSE06_MHz": [8.45, 1.45, 0.05], "axis_of_b_in_HSE06": "-0.12 0.98 0.14", "quadrupole_coupling_eQVzz/h_MHz": {"HSE06": 3.64, "DD-PBE0": 3.66, "r²SCAN": 3.66, "PBEsol": 3.36}, "η_in_HSE06": 0.21}, {"nucleus": "¹¹B", "count": 1, "place_Å": "-2.53 0.00 -0.69", "from_the_nearest_atom_with_the_most_spin_Å": 3.02, "neighbours": "3 N at 1.39 to 1.47 Å", "spin_on_each_atom": {"HSE06": -0.001, "DD-PBE0": -0.001, "r²SCAN": -0.001, "PBEsol": 0.003}, "spin_in_its_sphere_in_HSE06": {"s": -0.001, "p": -0.002}, "isotropic_a_MHz": {"HSE06": -6.1, "DD-PBE0": -6.08, "r²SCAN": -8.04, "PBEsol": -4.84}, "core's_part_of_a_in_HSE06_MHz": 0.46, "axial_b_MHz": {"HSE06": 1.13, "DD-PBE0": 1.09, "r²SCAN": 1.25, "PBEsol": 1.34}, "principal_values_in_HSE06_MHz": [-8.09, -6.37, -3.83], "axis_of_b_in_HSE06": "0.95 -0.24 0.20", "quadrupole_coupling_eQVzz/h_MHz": {"HSE06": 3.76, "DD-PBE0": 3.78, "r²SCAN": 3.8, "PBEsol": 3.51}, "η_in_HSE06": 0.27}], "agreement_between_methods": {"about": "Each is against HSE06. The overlap is 1 − Σ|s − s′|/Σ(|s| + |s′|) over all atoms, and is 1 where their spins are the same. The counts and the mean are over the shells above that have a principal value of 5 MHz or more in HSE06, and the mean is of the changes' sizes, in the principal value whose axis lies nearest to that of HSE06's largest. DD-PBE0 has nearly HSE06's share of exact exchange in this host, so their agreement is little test.", "DD-PBE0": {"overlap_of_the_atoms'_spins": 0.99, "shells_with_the_same_sign_of_a": "8 of 8", "same_strongest_shell": true, "mean_change_in_the_largest_principal_value_percent": 1}, "r²SCAN": {"overlap_of_the_atoms'_spins": 0.94, "shells_with_the_same_sign_of_a": "8 of 8", "same_strongest_shell": true, "mean_change_in_the_largest_principal_value_percent": 12}, "PBEsol": {"overlap_of_the_atoms'_spins": 0.86, "shells_with_the_same_sign_of_a": "8 of 8", "same_strongest_shell": true, "mean_change_in_the_largest_principal_value_percent": 22}}, "host_crystal": {"space_group": "P6_3/mmc", "primitive_cell_Å": ["2.5040 0.0000 0.0000", "-1.2520 2.1685 0.0000", "0.0000 0.0000 6.6610"], "supercell_matrix": [[-2, 3, -1], [-2, 3, 1], [5, 3, -1]], "nearest_image_Å": 12.8}, "run_times": ["a rough start in PBEsol or PBEsol+U, an HSE06 relaxation, and the couplings in HSE06 and then in the three other methods, in VASP (168 atoms): 1,595 s on 16 vCPUs (Intel Xeon)."]}